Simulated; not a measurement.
{"material": "V₂Ga₅ on InAlAs₂(001)", "family": "metallic compounds on III–V and II–VI semiconductors", "design": {"semiconductor": "InAlAs2", "face": "(001)", "contact": "V2Ga5"}, "name": "V₂Ga₅ on InAlAs₂(001)", "semiconductor": "InAlAs2", "semiconductor_face": "(001)", "contact": "V2Ga5", "contact_structure": "relaxed from COD 9008112", "contact_space_group": "P4/mbm", "spin": "none, so any magnetic order is left out", "terminating_element": null, "segregated_element": null, "method": "Periodic cells of alternating semiconductor and contact, each with two interfaces and its own orientation of the contact, which takes the strain. The learned potential PET-MAD chose each cell's endings and arrangement. Our DFT code then relaxed all but the semiconductor's middle in r²SCAN (PAW, 480 eV). A barrier joins r²SCAN's Fermi level to the bulk's HSE06 band edges through the electrostatic potential in that middle, with spin–orbit coupling in the valence edge. It and the interface energy are means of the cell's two interfaces. The interface energy is against the bulk semiconductor and the strained contact, whose strain energy is the learned potential's, at the chemical potentials given, which are in the middle of any range that is left free, and against the pure element for any added atoms. That with no reservoir has each cell at the potentials that favour it least, of those that the two crystals allow with the difference between the two mixed elements held as given. A relaxation has settled once its forces are under 0.12 eV/Å and the next step promises under 0.03 eV, or once they are under 0.35 eV/Å and two steps have gained under 0.03 eV.", "check_against_measurements": {"summary": "This method failed its comparison with measurements on such contacts. Against 47 published barriers of cleanly laid contacts on III–V crystals, nearly all pure metals and two on an antimony-covered face, it was 0.30 eV off (root mean square), and 0.19 eV too low on average. The difference between two contacts on one crystal was 0.22 eV off, which is worse than the 0.17 eV of predicting none, though the difference between two semiconductors under one metal did beat that. These compounds, the ordered alloys and interface energies are unchecked. So these values are this method's, and aren't known to be a real contact's.", "properties": {}}, "notes": ["arsenic's chemical potential is against its layers as r²SCAN relaxed them, which lie much further apart than in grey arsenic", "every interface is clean and at 0 K; the search lets the outer 3 to 4 Å of each crystal mix, which for a reactive metal can take up most or all of the contact, as that may be only 11 Å thick", "the search is short and can miss the lowest arrangement, and the barriers have no image lowering or band bending", "the k-mesh is shifted to leave out the zone's centre, so states at a band's very edge aren't sampled; a negative barrier means that the Fermi level lies in the band, and its size is rough", "VASP supplied the band edges' small steps from the k-mesh to the true extrema, and the spin–orbit shift", "the two mixed elements' chemical potentials differ as the energies of formation of InAs and AlAs do, or as nearly as the contact allows", "InAlAs₂ is an ordered crystal, which stands for the alloy with equal parts"], "caution": "Some of these results are doubtful; see the notes after them.", "electron_barrier_eV": 0.56, "hole_barrier_eV": 0.8, "hse06_band_gap_eV": 1.36, "interface_energy_J_per_m2": 0.91, "interface_energy_with_no_reservoir_J_per_m2": 1.21, "values_are": "means over the cells", "cells_without_a_result": 0, "barrier_standard_error_eV": 0.1, "barrier_standard_error_is": "from the 0.14 eV by which such a contact's cells usually scatter", "chemical_potentials_against_the_elements_eV": {"In": -0.37, "Al": -0.85, "As": -0.37, "V": -0.47, "Ga": -0.19}, "cells": [{"contact_face": "(110)", "contact_strains_percent": [4.4, -1.0], "area_angstrom2": 103.6, "formula": "Al24As55Ga79In24V32", "electron_barrier_eV": 0.51, "hole_barrier_eV": 0.85, "interface_energy_J_per_m2": 0.86, "rough_electron_barriers_at_the_semiconductors_upper_and_lower_faces_from_the_field_in_its_middle_eV": [0.42, 0.6], "k_mesh": [4, 2, 1], "largest_force_eV_per_angstrom": 0.045, "relaxation_settled": true, "thickest_mixed_layer_angstrom": 0.5, "contact_atoms": 111, "contact_atoms_over_3.6_angstrom_from_the_semiconductors": 84, "structure_from_the_learned_potential": {"lattice_angstrom": [[8.311, 0.0, 0.0], [0.0, 12.467, 0.0], [-2.79, 2.038, 42.041]], "species": ["Ga", "Ga", "Ga", "Ga", "Ga", "V", "V", "Ga", "V", "Ga", "Ga", "Ga", "Ga", "Ga", "Ga", "V", "V", "V", "V", "V", "V", "Ga", "Ga", "Ga", "Ga", "Ga", "As", "Ga", "As", "As", "As", "As", "As", "As", "In", "In", "In", "In", "In", "In", "As", "As", "As", "As", "As", "As", "Al", "Al", "Al", "Al", "Al", "Al", "As", "As", "As", "As", "As", "As", "In", "In", "In", "In", "In", "In", "As", "As", "As", "As", "As", "As", "Al", "Al", "Al", "Al", "Al", "Al", "As", "As", "As", "As", "As", "As", "In", "In", "In", "In", "In", "In", "As", "As", "As", "As", "As", "As", "Al", "Al", "Al", "Al", "Al", "Al", "As", "As", "As", "As", "As", "As", "In", "In", "In", "In", "In", "In", "As", "As", "As", "As", "As", "As", "Al", "Al", "Al", "Al", "Al", "Al", "Ga", "As", "As", "As", "As", "As", "As", "Ga", "Ga", "V", "V", "Ga", "Ga", "Ga", "Ga", "Ga", "Ga", "Ga", "Ga", "Ga", "Ga", "V", "V", "V", "V", "V", "V", "Ga", "Ga", "Ga", "Ga", "Ga", "Ga", "Ga", "Ga", "Ga", "Ga", "Ga", "Ga", "Ga", "Ga", "Ga", "Ga", "Ga", "Ga", "V", "V", "V", "V", "V", "V", "Ga", "Ga", "Ga", "Ga", "Ga", "Ga", "Ga", "Ga", "Ga", "Ga", "Ga", "Ga", "Ga", "Ga", "Ga", "Ga", "Ga", "Ga", "V", "V", "V", "V", "V", "V", "Ga", "Ga", "Ga", "Ga", "Ga", "Ga", "Ga", "Ga", "Ga", "Ga", "Ga", "Ga", "V", "V", "V"], "cartesian_positions_angstrom": [[5.518, 3.482, -16.129], [2.826, 3.482, -16.128], [0.02, 0.66, -16.132], [5.533, 0.554, -16.121], [2.823, 0.555, -16.12], [1.357, 8.251, -16.041], [6.996, 8.25, -16.04], [0.016, 3.407, -16.11], [4.172, 8.262, -15.961], [0.025, 6.105, -15.222], [0.021, 10.314, -15.059], [5.586, 10.302, -14.996], [2.766, 10.301, -14.994], [5.572, 6.215, -14.996], [2.787, 6.215, -14.997], [1.381, 12.316, -14.109], [6.973, 12.315, -14.105], [6.919, 4.176, -14.062], [1.426, 4.177, -14.062], [4.173, 4.228, -13.956], [4.174, 12.279, -13.92], [5.522, 2.009, -13.873], [2.83, 2.011, -13.872], [0.023, 2.004, -13.687], [4.172, 8.324, -13.407], [8.32, 8.066, -13.281], [0.01, 5.556, -12.628], [0.028, 11.191, -12.281], [2.143, 8.364, -11.929], [6.188, 8.36, -11.92], [2.506, 12.394, -11.896], [5.843, 12.393, -11.895], [2.63, 4.211, -11.871], [5.702, 4.211, -11.87], [6.117, 2.079, -10.27], [2.212, 2.079, -10.27], [2.137, 6.311, -10.244], [6.185, 6.308, -10.237], [2.112, 10.333, -10.184], [6.197, 10.335, -10.184], [0.009, 2.092, -8.774], [0.007, 6.241, -8.666], [8.312, 10.395, -8.601], [4.16, 6.26, -8.552], [4.155, 10.378, -8.533], [4.164, 2.077, -8.521], [0.004, 0.042, -7.306], [8.319, 4.154, -7.324], [8.314, 8.294, -7.257], [4.16, 0.001, -7.205], [4.162, 4.178, -7.221], [4.158, 8.302, -7.199], [6.26, 0.006, -5.909], [6.263, 4.153, -5.918], [6.25, 8.31, -5.893], [2.059, 0.006, -5.909], [2.061, 4.153, -5.917], [2.066, 8.31, -5.892], [6.233, 10.389, -4.298], [6.233, 2.078, -4.298], [6.233, 6.233, -4.298], [2.078, 10.389, -4.298], [2.078, 2.078, -4.298], [2.078, 6.233, -4.298], [0.0, 10.389, -2.695], [0.0, 2.078, -2.695], [0.0, 6.233, -2.695], [4.156, 10.389, -2.695], [4.156, 2.078, -2.695], [4.156, 6.233, -2.695], [0.0, 0.0, -1.348], [8.311, 4.156, -1.348], [8.311, 8.311, -1.348], [4.156, 0.0, -1.348], [4.156, 4.156, -1.348], [4.156, 8.311, -1.348], [6.233, 0.0, 0.0], [6.233, 4.156, 0.0], [6.233, 8.311, 0.0], [2.078, 0.0, 0.0], [2.078, 4.156, 0.0], [2.078, 8.311, 0.0], [6.233, 10.389, 1.603], [6.233, 2.078, 1.603], [6.233, 6.233, 1.603], [2.078, 10.389, 1.603], [2.078, 2.078, 1.603], [2.078, 6.233, 1.603], [0.0, 10.389, 3.206], [0.0, 2.078, 3.206], [0.0, 6.233, 3.206], [4.156, 10.389, 3.206], [4.156, 2.078, 3.206], [4.156, 6.233, 3.206], [0.0, 0.0, 4.554], [8.311, 4.156, 4.554], [8.311, 8.311, 4.554], [4.156, 0.0, 4.554], [4.156, 4.156, 4.554], [4.156, 8.311, 4.554], [6.245, -0.0, 5.887], [6.237, 4.154, 5.917], [6.258, 8.294, 5.922], [2.065, 0.0, 5.888], [2.072, 4.155, 5.918], [2.052, 8.296, 5.921], [2.063, 10.395, 7.483], [6.24, 10.395, 7.483], [6.258, 2.061, 7.502], [2.048, 2.062, 7.502], [2.012, 6.227, 7.545], [6.287, 6.224, 7.547], [4.149, 6.298, 9.049], [4.153, 10.393, 9.032], [4.154, 1.944, 9.057], [8.307, 10.604, 9.098], [8.31, 2.132, 9.164], [8.306, 5.891, 9.233], [4.153, 4.122, 10.141], [4.151, 8.382, 10.389], [4.151, 12.349, 10.505], [8.307, 0.166, 10.523], [8.308, 3.924, 10.856], [8.3, 9.768, 11.351], [8.308, 6.94, 11.403], [2.354, 4.086, 11.726], [5.949, 4.086, 11.727], [2.116, 8.414, 11.846], [6.182, 8.401, 11.846], [6.206, 12.264, 11.888], [2.098, 12.273, 11.89], [2.659, 2.244, 13.331], [5.621, 2.258, 13.342], [7.076, 10.344, 13.561], [1.224, 10.344, 13.56], [5.579, 5.739, 13.47], [2.724, 5.733, 13.473], [8.297, 2.589, 13.5], [8.307, 5.705, 13.559], [2.714, 8.198, 14.313], [5.592, 8.202, 14.317], [5.583, 12.405, 14.388], [2.731, 12.398, 14.394], [-0.002, 0.048, 14.452], [-0.001, 8.143, 14.481], [4.15, 1.806, 15.567], [4.147, 6.324, 15.567], [1.351, 1.862, 15.758], [6.95, 1.863, 15.758], [6.906, 6.289, 15.751], [1.392, 6.288, 15.753], [2.783, 4.041, 15.58], [5.523, 4.043, 15.58], [-0.001, 4.088, 15.596], [5.559, 10.291, 15.707], [2.729, 10.286, 15.712], [8.306, 10.32, 15.852], [2.77, 8.074, 17.179], [8.306, 8.064, 17.226], [5.532, 8.076, 17.174], [2.769, 0.07, 17.192], [8.312, 0.087, 17.244], [5.541, 0.07, 17.186], [2.779, 2.658, 17.878], [8.309, 2.682, 17.907], [5.528, 2.659, 17.876], [2.788, 5.472, 17.869], [8.312, 5.474, 17.901], [5.525, 5.472, 17.87], [1.379, 10.312, 18.018], [6.916, 10.314, 18.013], [4.146, 10.301, 17.894], [1.376, 4.074, 19.698], [6.923, 4.074, 19.695], [4.148, 4.072, 19.667], [2.782, 8.885, 19.768], [8.312, 8.877, 19.783], [5.529, 8.873, 19.753], [2.778, 11.725, 19.774], [8.306, 11.734, 19.792], [5.522, 11.739, 19.758], [2.766, 6.294, 20.48], [8.311, 6.292, 20.501], [5.539, 6.292, 20.478], [2.771, 1.847, 20.486], [8.315, 1.85, 20.502], [5.544, 1.85, 20.484], [2.768, 10.303, 22.019], [8.31, 10.304, 22.025], [5.539, 10.307, 21.961], [2.769, 4.074, 21.911], [8.311, 4.073, 21.92], [5.534, 4.076, 21.906], [1.379, 0.06, 21.994], [6.918, 0.064, 21.985], [4.149, 0.062, 21.972], [1.381, 8.079, 21.988], [6.919, 8.076, 21.974], [4.15, 8.078, 21.962], [2.772, 1.86, 23.353], [8.306, 1.86, 23.357], [5.537, 1.874, 23.341], [2.774, 6.282, 23.358], [8.311, 6.282, 23.364], [5.541, 6.27, 23.352], [2.768, 8.869, 24.256], [8.319, 8.866, 24.258], [5.541, 8.892, 24.18], [2.777, 11.741, 24.267], [8.318, 11.743, 24.27], [5.546, 11.72, 24.219], [1.381, 4.057, 24.145], [6.924, 4.074, 24.133], [4.144, 4.075, 24.13]]}, "structure_relaxed_in_r2scan": {"lattice_angstrom": [[8.311, 0.0, 0.0], [0.0, 12.467, 0.0], [-2.8, 2.018, 42.105]], "species": ["Ga", "Ga", "Ga", "Ga", "Ga", "V", "V", "Ga", "V", "Ga", "Ga", "Ga", "Ga", "Ga", "Ga", "V", "V", "V", "V", "V", "V", "Ga", "Ga", "Ga", "Ga", "Ga", "As", "Ga", "As", "As", "As", "As", "As", "As", "In", "In", "In", "In", "In", "In", "As", "As", "As", "As", "As", "As", "Al", "Al", "Al", "Al", "Al", "Al", "As", "As", "As", "As", "As", "As", "In", "In", "In", "In", "In", "In", "As", "As", "As", "As", "As", "As", "Al", "Al", "Al", "Al", "Al", "Al", "As", "As", "As", "As", "As", "As", "In", "In", "In", "In", "In", "In", "As", "As", "As", "As", "As", "As", "Al", "Al", "Al", "Al", "Al", "Al", "As", "As", "As", "As", "As", "As", "In", "In", "In", "In", "In", "In", "As", "As", "As", "As", "As", "As", "Al", "Al", "Al", "Al", "Al", "Al", "Ga", "As", "As", "As", "As", "As", "As", "Ga", "Ga", "V", "V", "Ga", "Ga", "Ga", "Ga", "Ga", "Ga", "Ga", "Ga", "Ga", "Ga", "V", "V", "V", "V", "V", "V", "Ga", "Ga", "Ga", "Ga", "Ga", "Ga", "Ga", "Ga", "Ga", "Ga", "Ga", "Ga", "Ga", "Ga", "Ga", "Ga", "Ga", "Ga", "V", "V", "V", "V", "V", "V", "Ga", "Ga", "Ga", "Ga", "Ga", "Ga", "Ga", "Ga", "Ga", "Ga", "Ga", "Ga", "Ga", "Ga", "Ga", "Ga", "Ga", "Ga", "V", "V", "V", "V", "V", "V", "Ga", "Ga", "Ga", "Ga", "Ga", "Ga", "Ga", "Ga", "Ga", "Ga", "Ga", "Ga", "V", "V", "V"], "cartesian_positions_angstrom": [[5.535, 3.467, -16.156], [2.826, 3.465, -16.154], [0.019, 0.64, -16.18], [5.534, 0.539, -16.142], [2.832, 0.542, -16.138], [1.361, 8.246, -16.096], [6.997, 8.241, -16.094], [0.021, 3.45, -16.123], [4.178, 8.267, -16.015], [0.025, 6.088, -15.249], [0.024, 10.312, -15.111], [5.605, 10.307, -15.069], [2.756, 10.312, -15.075], [5.584, 6.23, -15.07], [2.774, 6.229, -15.072], [1.362, 12.32, -14.138], [6.999, 12.315, -14.133], [6.863, 4.206, -14.041], [1.491, 4.204, -14.045], [4.178, 4.259, -14.032], [4.185, 12.25, -13.914], [5.519, 2.006, -13.865], [2.844, 2.006, -13.86], [0.021, 2.025, -13.774], [4.172, 8.339, -13.47], [8.328, 8.06, -13.346], [0.023, 5.524, -12.591], [0.031, 11.566, -12.115], [2.137, 8.384, -11.972], [6.202, 8.377, -11.969], [2.533, 12.424, -11.894], [5.839, 12.401, -11.881], [2.674, 4.223, -11.87], [5.67, 4.214, -11.867], [6.12, 2.08, -10.281], [2.214, 2.09, -10.282], [2.115, 6.339, -10.268], [6.206, 6.331, -10.266], [2.035, 10.34, -10.199], [6.245, 10.322, -10.184], [0.01, 2.079, -8.778], [0.004, 6.248, -8.653], [8.301, 10.346, -8.528], [4.159, 6.274, -8.588], [4.139, 10.377, -8.589], [4.165, 2.074, -8.528], [0.001, 0.023, -7.296], [8.318, 4.149, -7.328], [8.309, 8.267, -7.205], [4.156, -0.017, -7.228], [4.162, 4.187, -7.241], [4.152, 8.315, -7.227], [6.25, 0.005, -5.905], [6.259, 4.154, -5.917], [6.226, 8.307, -5.879], [2.062, 0.005, -5.905], [2.063, 4.154, -5.916], [2.08, 8.307, -5.878], [6.233, 10.389, -4.298], [6.233, 2.078, -4.298], [6.233, 6.233, -4.298], [2.078, 10.389, -4.298], [2.078, 2.078, -4.298], [2.078, 6.233, -4.298], [0.0, 10.389, -2.695], [0.0, 2.078, -2.695], [0.0, 6.233, -2.695], [4.156, 10.389, -2.695], [4.156, 2.078, -2.695], [4.156, 6.233, -2.695], [0.0, 0.0, -1.348], [8.311, 4.156, -1.348], [8.311, 8.311, -1.348], [4.156, 0.0, -1.348], [4.156, 4.156, -1.348], [4.156, 8.311, -1.348], [6.233, 0.0, 0.0], [6.233, 4.156, 0.0], [6.233, 8.311, 0.0], [2.078, 0.0, 0.0], [2.078, 4.156, 0.0], [2.078, 8.311, 0.0], [6.233, 10.389, 1.603], [6.233, 2.078, 1.603], [6.233, 6.233, 1.603], [2.078, 10.389, 1.603], [2.078, 2.078, 1.603], [2.078, 6.233, 1.603], [0.0, 10.389, 3.206], [0.0, 2.078, 3.206], [0.0, 6.233, 3.206], [4.156, 10.389, 3.206], [4.156, 2.078, 3.206], [4.156, 6.233, 3.206], [0.0, 0.0, 4.554], [8.311, 4.156, 4.554], [8.311, 8.311, 4.554], [4.156, 0.0, 4.554], [4.156, 4.156, 4.554], [4.156, 8.311, 4.554], [6.241, -0.004, 5.89], [6.233, 4.165, 5.914], [6.25, 8.319, 5.919], [2.07, -0.004, 5.89], [2.078, 4.165, 5.914], [2.06, 8.32, 5.919], [2.067, 10.405, 7.513], [6.241, 10.405, 7.512], [6.232, 2.065, 7.491], [2.077, 2.065, 7.49], [2.069, 6.246, 7.524], [6.24, 6.246, 7.525], [4.154, 6.271, 9.088], [4.154, 10.387, 9.056], [4.154, 1.956, 9.073], [8.309, 10.64, 9.108], [8.31, 2.142, 9.095], [8.31, 6.114, 9.151], [4.154, 4.104, 10.242], [4.153, 8.363, 10.415], [4.153, 12.362, 10.52], [8.309, 0.216, 10.542], [8.309, 4.096, 10.541], [8.305, 9.79, 11.365], [8.31, 6.974, 11.45], [2.242, 4.081, 11.724], [6.067, 4.081, 11.724], [2.11, 8.419, 11.852], [6.193, 8.414, 11.854], [6.218, 12.349, 11.886], [2.088, 12.347, 11.886], [2.585, 2.225, 13.338], [5.72, 2.222, 13.336], [7.059, 10.344, 13.564], [1.245, 10.344, 13.563], [5.558, 5.705, 13.507], [2.749, 5.701, 13.51], [8.308, 2.444, 13.676], [8.307, 5.715, 13.6], [2.674, 8.154, 14.338], [5.63, 8.156, 14.34], [5.57, 12.375, 14.433], [2.734, 12.377, 14.433], [-0.004, 0.004, 14.501], [-0.003, 8.14, 14.511], [4.154, 1.789, 15.583], [4.152, 6.291, 15.662], [1.377, 1.826, 15.828], [6.927, 1.827, 15.825], [6.898, 6.261, 15.772], [1.405, 6.261, 15.773], [2.779, 4.012, 15.594], [5.523, 4.012, 15.593], [-0.004, 4.061, 15.636], [5.564, 10.25, 15.748], [2.74, 10.25, 15.744], [8.309, 10.296, 15.878], [2.775, 8.058, 17.223], [8.307, 8.064, 17.242], [5.528, 8.056, 17.224], [2.775, 0.037, 17.238], [8.308, 0.028, 17.271], [5.527, 0.038, 17.237], [2.788, 2.629, 17.925], [8.307, 2.65, 17.959], [5.512, 2.63, 17.927], [2.788, 5.426, 17.906], [8.305, 5.46, 17.941], [5.516, 5.431, 17.908], [1.399, 10.256, 18.056], [6.91, 10.259, 18.056], [4.147, 10.268, 17.956], [1.377, 4.077, 19.73], [6.927, 4.072, 19.731], [4.148, 4.052, 19.73], [2.776, 8.866, 19.821], [8.308, 8.867, 19.827], [5.522, 8.854, 19.805], [2.778, 11.71, 19.811], [8.308, 11.705, 19.822], [5.521, 11.726, 19.792], [2.764, 6.269, 20.533], [8.308, 6.268, 20.555], [5.533, 6.27, 20.521], [2.762, 1.832, 20.522], [8.311, 1.846, 20.551], [5.533, 1.831, 20.518], [2.768, 10.289, 22.06], [8.3, 10.29, 22.078], [5.537, 10.294, 22.001], [2.766, 4.052, 21.959], [8.303, 4.057, 21.967], [5.538, 4.054, 21.954], [1.379, 0.051, 22.012], [6.916, 0.066, 22.006], [4.152, 0.057, 22.016], [1.38, 8.057, 22.013], [6.915, 8.05, 22.005], [4.155, 8.05, 21.986], [2.773, 1.841, 23.396], [8.298, 1.839, 23.407], [5.534, 1.864, 23.374], [2.763, 6.261, 23.393], [8.308, 6.264, 23.404], [5.535, 6.251, 23.39], [2.755, 8.834, 24.274], [8.317, 8.828, 24.279], [5.532, 8.863, 24.214], [2.761, 11.732, 24.291], [8.311, 11.74, 24.295], [5.533, 11.72, 24.254], [1.381, 4.03, 24.175], [6.924, 4.067, 24.182], [4.144, 4.072, 24.176]]}}, {"contact_face": "(100)", "contact_strains_percent": [4.4, -6.7], "area_angstrom2": 69.1, "formula": "Al16As37Ga38In16V18", "electron_barrier_eV": 0.6, "hole_barrier_eV": 0.76, "interface_energy_J_per_m2": 0.96, "k_mesh": [4, 4, 1], "largest_force_eV_per_angstrom": 0.063, "relaxation_settled": true, "thickest_mixed_layer_angstrom": 0.0, "contact_atoms": 56, "contact_atoms_over_3.6_angstrom_from_the_semiconductors": 34, "structure_from_the_learned_potential": {"lattice_angstrom": [[8.311, 0.0, 0.0], [0.0, 8.311, 0.0], [-1.397, 3.921, 37.635]], "species": ["V", "V", "V", "Ga", "Ga", "Ga", "Ga", "Ga", "Ga", "V", "V", "V", "Ga", "Ga", "As", "As", "As", "As", "As", "In", "In", "In", "In", "As", "As", "As", "As", "Al", "Al", "Al", "Al", "As", "As", "As", "As", "In", "In", "In", "In", "As", "As", "As", "As", "Al", "Al", "Al", "Al", "As", "As", "As", "As", "In", "In", "In", "In", "As", "As", "As", "As", "Al", "Al", "Al", "Al", "As", "As", "As", "As", "In", "In", "In", "In", "As", "As", "As", "As", "Al", "Al", "Al", "Al", "As", "As", "As", "As", "V", "V", "V", "Ga", "Ga", "Ga", "Ga", "Ga", "Ga", "V", "V", "V", "Ga", "Ga", "Ga", "Ga", "Ga", "Ga", "Ga", "Ga", "Ga", "V", "V", "V", "Ga", "Ga", "Ga", "Ga", "Ga", "Ga", "V", "V", "V", "Ga", "Ga", "Ga", "Ga", "Ga", "Ga", "Ga", "Ga", "Ga"], "cartesian_positions_angstrom": [[8.309, 8.254, -15.578], [5.502, 8.26, -15.582], [2.806, 8.262, -15.577], [4.159, 6.142, -15.083], [1.385, 6.215, -14.855], [6.931, 6.216, -14.858], [6.94, 1.933, -14.518], [1.371, 1.936, -14.518], [4.16, 1.965, -14.476], [5.583, 4.112, -14.244], [2.728, 4.112, -14.242], [8.306, 4.132, -14.08], [8.318, 8.173, -13.106], [4.163, 7.911, -13.019], [4.162, 5.265, -12.579], [1.547, 4.166, -11.998], [6.769, 4.173, -11.994], [2.053, 8.3, -11.723], [6.268, 8.304, -11.722], [2.02, 2.162, -10.248], [6.292, 2.165, -10.248], [6.305, 6.174, -10.193], [2.019, 6.167, -10.196], [4.158, 2.148, -8.693], [4.161, 6.204, -8.647], [8.312, 2.087, -8.567], [8.318, 6.213, -8.521], [0.004, 0.004, -7.225], [0.004, 4.144, -7.202], [4.159, 8.329, -7.33], [4.159, 4.17, -7.256], [6.213, 0.006, -5.922], [6.224, 4.151, -5.892], [2.105, 0.006, -5.921], [2.094, 4.151, -5.892], [6.233, 6.233, -4.298], [6.233, 2.078, -4.298], [2.078, 6.233, -4.298], [2.078, 2.078, -4.298], [0.0, 6.233, -2.695], [0.0, 2.078, -2.695], [4.156, 6.233, -2.695], [4.156, 2.078, -2.695], [0.0, 0.0, -1.348], [0.0, 4.156, -1.348], [4.156, 8.311, -1.348], [4.156, 4.156, -1.348], [6.233, 0.0, 0.0], [6.233, 4.156, 0.0], [2.078, 0.0, 0.0], [2.078, 4.156, 0.0], [6.233, 6.233, 1.603], [6.233, 2.078, 1.603], [2.078, 6.233, 1.603], [2.078, 2.078, 1.603], [0.0, 6.233, 3.206], [0.0, 2.078, 3.206], [4.156, 6.233, 3.206], [4.156, 2.078, 3.206], [0.0, 0.0, 4.554], [0.0, 4.156, 4.554], [4.156, 8.311, 4.554], [4.156, 4.156, 4.554], [6.258, 0.02, 5.897], [6.24, 4.124, 5.92], [2.052, 0.022, 5.896], [2.071, 4.125, 5.919], [1.982, 6.242, 7.457], [6.321, 6.239, 7.46], [2.036, 2.06, 7.563], [6.268, 2.059, 7.564], [4.15, 6.412, 8.869], [4.153, 2.033, 9.163], [8.31, 6.008, 9.17], [-0.002, 2.006, 9.279], [4.146, 4.298, 10.075], [0.002, 8.115, 10.438], [4.157, 8.247, 10.557], [8.3, 3.966, 10.88], [5.953, 4.978, 11.528], [2.335, 4.968, 11.526], [6.234, 7.863, 11.931], [2.084, 7.862, 11.936], [4.143, 3.993, 13.138], [1.274, 3.903, 13.338], [7.005, 3.905, 13.34], [5.515, 1.788, 13.351], [2.772, 1.792, 13.346], [8.298, 1.704, 13.392], [8.296, 6.003, 13.862], [5.529, 5.934, 14.082], [2.745, 5.932, 14.077], [6.891, 8.052, 14.416], [1.38, 8.053, 14.418], [4.126, 8.041, 14.448], [5.506, 3.732, 15.508], [2.785, 3.734, 15.503], [8.298, 3.756, 15.578], [5.524, 1.223, 16.0], [2.75, 1.228, 15.997], [8.292, 1.218, 16.034], [5.536, 7.03, 16.572], [2.763, 7.035, 16.566], [8.302, 6.998, 16.54], [4.138, 2.691, 17.628], [1.373, 2.685, 17.656], [6.903, 2.685, 17.659], [5.524, 4.836, 17.958], [2.761, 4.844, 17.939], [8.294, 4.839, 17.965], [5.521, 0.68, 18.607], [2.763, 0.676, 18.594], [8.304, 0.672, 18.613], [4.138, 6.862, 18.934], [1.374, 6.857, 18.924], [6.906, 6.867, 18.95], [5.523, 2.824, 20.031], [2.762, 2.876, 19.976], [8.303, 2.821, 20.037], [5.524, 5.373, 20.511], [2.758, 5.383, 20.52], [8.309, 5.373, 20.511], [5.564, 7.922, 21.123], [2.758, 7.88, 21.098], [8.265, 7.924, 21.122]]}, "structure_relaxed_in_r2scan": {"lattice_angstrom": [[8.311, 0.0, 0.0], [0.0, 8.311, 0.0], [-1.397, 3.906, 37.672]], "species": ["V", "V", "V", "Ga", "Ga", "Ga", "Ga", "Ga", "Ga", "V", "V", "V", "Ga", "Ga", "As", "As", "As", "As", "As", "In", "In", "In", "In", "As", "As", "As", "As", "Al", "Al", "Al", "Al", "As", "As", "As", "As", "In", "In", "In", "In", "As", "As", "As", "As", "Al", "Al", "Al", "Al", "As", "As", "As", "As", "In", "In", "In", "In", "As", "As", "As", "As", "Al", "Al", "Al", "Al", "As", "As", "As", "As", "In", "In", "In", "In", "As", "As", "As", "As", "Al", "Al", "Al", "Al", "As", "As", "As", "As", "V", "V", "V", "Ga", "Ga", "Ga", "Ga", "Ga", "Ga", "V", "V", "V", "Ga", "Ga", "Ga", "Ga", "Ga", "Ga", "Ga", "Ga", "Ga", "V", "V", "V", "Ga", "Ga", "Ga", "Ga", "Ga", "Ga", "V", "V", "V", "Ga", "Ga", "Ga", "Ga", "Ga", "Ga", "Ga", "Ga", "Ga"], "cartesian_positions_angstrom": [[8.309, 8.23, -15.64], [5.495, 8.239, -15.62], [2.812, 8.243, -15.614], [4.151, 6.123, -15.046], [1.387, 6.207, -14.894], [6.918, 6.209, -14.885], [6.945, 1.911, -14.525], [1.36, 1.909, -14.522], [4.155, 1.939, -14.477], [5.613, 4.082, -14.209], [2.69, 4.082, -14.221], [8.313, 4.118, -14.155], [8.314, 8.152, -13.155], [4.159, 7.877, -13.049], [4.148, 5.229, -12.524], [1.494, 4.203, -11.972], [6.825, 4.181, -11.971], [2.053, 8.302, -11.752], [6.264, 8.293, -11.749], [2.033, 2.17, -10.274], [6.285, 2.157, -10.269], [6.3, 6.175, -10.201], [2.016, 6.192, -10.193], [4.158, 2.14, -8.698], [4.16, 6.205, -8.642], [8.316, 2.075, -8.592], [8.311, 6.222, -8.525], [0.002, 0.01, -7.225], [0.002, 4.134, -7.22], [4.158, 8.328, -7.323], [4.158, 4.163, -7.257], [6.214, 0.008, -5.912], [6.228, 4.152, -5.891], [2.102, 0.007, -5.912], [2.088, 4.152, -5.891], [6.233, 6.233, -4.298], [6.233, 2.078, -4.298], [2.078, 6.233, -4.298], [2.078, 2.078, -4.298], [0.0, 6.233, -2.695], [0.0, 2.078, -2.695], [4.156, 6.233, -2.695], [4.156, 2.078, -2.695], [0.0, 0.0, -1.348], [0.0, 4.156, -1.348], [4.156, 8.311, -1.348], [4.156, 4.156, -1.348], [6.233, 0.0, 0.0], [6.233, 4.156, 0.0], [2.078, 0.0, 0.0], [2.078, 4.156, 0.0], [6.233, 6.233, 1.603], [6.233, 2.078, 1.603], [2.078, 6.233, 1.603], [2.078, 2.078, 1.603], [0.0, 6.233, 3.206], [0.0, 2.078, 3.206], [4.156, 6.233, 3.206], [4.156, 2.078, 3.206], [0.0, 0.0, 4.554], [0.0, 4.156, 4.554], [4.156, 8.311, 4.554], [4.156, 4.156, 4.554], [6.258, 0.034, 5.899], [6.238, 4.131, 5.916], [2.053, 0.035, 5.899], [2.073, 4.131, 5.916], [1.972, 6.248, 7.451], [6.334, 6.249, 7.453], [2.026, 2.073, 7.568], [6.282, 2.072, 7.568], [4.152, 6.405, 8.849], [4.154, 2.015, 9.141], [8.309, 6.062, 9.169], [-0.002, 2.069, 9.281], [4.151, 4.286, 10.054], [0.003, 8.175, 10.446], [4.16, 8.219, 10.555], [8.3, 4.043, 10.906], [5.948, 4.902, 11.522], [2.344, 4.886, 11.517], [6.241, 7.846, 11.899], [2.082, 7.846, 11.904], [4.145, 3.939, 13.176], [1.276, 3.837, 13.379], [7.005, 3.835, 13.382], [5.498, 1.714, 13.338], [2.783, 1.72, 13.328], [8.297, 1.639, 13.396], [8.293, 5.958, 13.896], [5.546, 5.908, 14.065], [2.734, 5.907, 14.054], [6.871, 7.996, 14.443], [1.407, 7.994, 14.445], [4.133, 7.987, 14.501], [5.487, 3.756, 15.535], [2.797, 3.758, 15.528], [8.295, 3.792, 15.616], [5.53, 1.25, 15.984], [2.75, 1.257, 15.968], [8.291, 1.228, 16.024], [5.527, 7.041, 16.604], [2.751, 7.047, 16.593], [8.299, 6.989, 16.56], [4.133, 2.716, 17.634], [1.385, 2.713, 17.642], [6.902, 2.711, 17.657], [5.516, 4.851, 17.985], [2.762, 4.859, 17.983], [8.303, 4.854, 18.006], [5.519, 0.699, 18.601], [2.76, 0.696, 18.575], [8.303, 0.693, 18.6], [4.134, 6.894, 18.961], [1.391, 6.892, 18.956], [6.911, 6.886, 18.954], [5.515, 2.826, 20.032], [2.755, 2.882, 19.99], [8.31, 2.83, 20.026], [5.524, 5.386, 20.539], [2.754, 5.397, 20.564], [8.303, 5.387, 20.543], [5.549, 7.928, 21.129], [2.757, 7.878, 21.147], [8.27, 7.923, 21.127]]}}], "notes_on_the_results": {"notes": ["in cells 1 and 2 the two interfaces together are rich in the semiconductor's anions, as the search could choose among a face's endings and add atoms; a real contact with fewer to draw on could have another barrier", "the search could add or remove atoms at the chemical potentials given, as if from a reservoir, and the interface energy includes what that gained; had the two crystals been their only source, with pure elements left over or the alloy's proportions shifted, the same cells would give 1.21 J/m², or less if those elements reacted in turn", "along (001) this ordered alloy is a stack of pure planes, and the search tried only three of each face's four endings, so which parent compound's layer meets the contact, and a surplus of up to a plane, may come from that limit or from only a slight preference"]}, "run_times": ["structure search with the learned potential PET-MAD, 3 runs (125 to 214 atoms): 746 to 2,013 s each on 16 vCPUs (AMD EPYC).", "r²SCAN relaxation in our DFT code (214 atoms): 466 s on 60 vCPUs (AMD EPYC).", "r²SCAN single point in our DFT code (214 atoms): 401 s on 60 vCPUs (AMD EPYC).", "r²SCAN relaxation in our DFT code (125 atoms): 234 s on 16 vCPUs (Intel Xeon).", "r²SCAN single point in our DFT code (125 atoms): 227 s on 16 vCPUs (AMD EPYC)."]}